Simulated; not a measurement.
{"formula": "Ca2NiFeO6", "space_group": "C2/m", "property": "orbital make-up of the electronic states", "method": {"name": "r²SCAN+U (U = 2.4 eV on Ni and 2.5 eV on Fe), with Löwdin's projections of the states", "program": "our DFT code", "known_error": "In our tests on eleven compounds of Cr to Ni, VASP's U, which acts on other orbitals than our DFT code's, gave the d states 1 to 9 points more of the valence edge, in one made the lowest empty state another band's, and moved the d states' centre up by up to 0.4 eV and the anion's p down by up to 0.6 in the five where those were compared, while another choice of orbitals often changes a share by 10 to 60% of itself."}, "notes": ["Our DFT code projects the states on free atoms' orbitals, made orthogonal by Löwdin's method, and our own script averages over energy, so counts and shares are approximate.", "A shell's centre is the mean energy of the middle 80% of its filled states, over all its element's atoms, and its marks are the means around their 10% and 90% points. Its count includes its share of the bonds, so a formally empty shell has one too.", "What a shell has below the lowest energy that is counted, as in the 2s bands of N, O and F, is left out, so its count can be short.", "Energies are from the Fermi level, and states are counted down to −12 eV. A shell may have gaps between its marks, so its centre is a mean and needn't be a level. Weight in a distant band can pull a mark far out, and the centre too.", "The U lowers the filled states of the shell that it acts on and raises the empty ones, so these figures depend on its size.", "Densities of states are of both spins, and are converged to about 5%, except beside narrow peaks and in dips. Those at the Fermi level are averaged over about 0.1 eV, so beside a steep edge they take in its tail.", "The rest of the states lies in shells that aren't named, such as most elements' outer s, or in no orbital, as between the atoms. Most metals' empty p shells aren't projected on, so their neighbours' counts and shares take in part of that weight.", "The empty d shell of Ca is projected on for the shares, and not for the counts.", "The d shell of Ca is wide enough to take in part of the neighbours' states, so its weight at the Fermi level can be too high.", "The remaining notes are on the crystal's structure and ground state.", "r²SCAN+U can choose the wrong magnetic order, or give one to a crystal that really has none."], "caution": "The crystal's structure or ground state is in some doubt; see the notes after the results.", "values": {"filled_shells": {"Ni 3d": {"electrons_per_atom": 8.0, "centre_eV": -3.68, "lower_mark_eV": -5.4, "upper_mark_eV": -1.0}, "Fe 3d": {"electrons_per_atom": 5.6, "centre_eV": -5.76, "lower_mark_eV": -6.9, "upper_mark_eV": -2.1}, "O 2p": {"electrons_per_atom": 5.1, "centre_eV": -2.41, "lower_mark_eV": -5.4, "upper_mark_eV": -0.5}}, "states_at_the_fermi_level_per_eV_per_atom": 0.19, "mean_states_per_eV_per_atom_in_ranges_from_the_fermi_level": {"−1.5 to 0 eV": 0.96, "−0.3 to 0 eV": 0.36, "0 to 0.3 eV": 0.13, "0 to 1.5 eV": 0.11}, "shares_at_the_fermi_level_percent": {"O 2p": 78, "Ni 3d": 10, "Fe 3d": 6, "Ca 3d": 2, "the rest": 3}, "states_at_the_fermi_level_per_eV_per_atom_of_its_element": {"Ca 3d": 0.016, "Ni 3d": 0.2, "Fe 3d": 0.13, "O 2p": 0.25}}, "structure": {"cell": {"a": 9.133, "b": 5.256, "c": 5.357, "beta": 125.86}, "sites": [["Ca", "4i", 0.2505, 0, 0.7433], ["Ni", "2a", 0, 0, 0], ["Fe", "2d", 0, 0.5, 0.5], ["O", "4i", 0.2516, 0, 0.1758], ["O", "8j", 0.0415, 0.251, 0.2939]], "relaxed_in": "r²SCAN+U (U = 2.4 eV on Ni and 2.5 eV on Fe)", "starting_structure": "a calculated one from the Alexandria database"}, "ground_state": {"method": "r²SCAN+U", "program": "our DFT code", "energy_above_hull_meV_per_atom": 48, "magnetic_order": "ferromagnetic"}, "notes_on_the_results": {"notes": ["Within 1.5 eV of the Fermi level the density of states, per eV and atom and averaged over about 0.1 eV, is highest (1.37) at −0.65 eV. It stays above half of that from −1.83 to −0.33 eV, which reaches beyond those 1.5 eV. Within 1.5 eV of the Fermi level it is lowest (0.098) at +0.75 eV.", "The remaining notes are on the crystal's structure and ground state.", "The electrons with a U may settle in several states, and this is the lowest that a search found in this cell.", "The crystal comes out as a metal with its U, which suits insulators: a U favours moments, and an order of charges or orbitals that would open a gap can be missed."]}, "run_times": {"this_property": ["Our DFT code, r²SCAN+U single point with density of states, 2 runs (10 atoms, 8×8×8 k-mesh, 15×15×15 k-mesh for the density of states, spin-polarised): 70 to 77 s each on 16 vCPUs (AMD EPYC).", "Of these, the runs added for the analysis of the shells (methods run: r²SCAN+U) used 21 vCPU-minutes.", "Of these, the runs added for the analysis of the Fermi level (methods run: r²SCAN+U) used 19 vCPU-minutes.", "A calculation may also rest on runs that weren't added for it."]}}